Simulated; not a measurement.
{"formula": "ZnGeN2", "space_group": "Pna2_1", "property": "point defect", "of": {"defect": "Ge vacancy"}, "method": {"name": "r²SCAN supercell at one k-point, searched from several starting structures in PBEsol, corrected for its size, and set against HSE06's band edges", "program": "VASP 6.6.1, with our DFT code for the band edges and the permittivity, and pydefect 0.10.1 for the correction", "known_error": "This sort of defect wasn't checked systematically, but donors' levels deeper than 0.1 eV were 0.4 eV from measured ones on average, and anion vacancies' 0.6 eV; formation energies were 0.5 eV off for Schottky and Frenkel pairs, nearly all in halides, and a like calculation of neutral oxygen vacancies was 0.8 eV off."}, "notes": ["Charges from +4 to −4 were calculated, in a supercell of 64 atoms whose images lie 9.9 Å apart. There, at one mean-value k-point, away from Γ, VASP relaxed 74 defect structures with PBEsol, and then, with r²SCAN, the best at each charge that the defect held. A relaxation stops, often at its first step in the second functional, once it is predicted to gain under 4 meV more in the first or 8 meV in the second, and that gain is counted. One that runs out of steps may have up to 50 meV left. The size correction (after Kumagai and Oba) uses a static permittivity of 9.6 to 10.5 by axis.", "At a charge of −2 or above, the vacancy's holes can bond the anions around it in many ways. So further starting structures brought those anions together, or moved one towards the empty site. The most promising new structures, if any, were also relaxed in r²SCAN, and count where it finds them clearly lower. A still lower one isn't ruled out.", "The remaining notes are on the crystal's structure and ground state.", "The gap in r²SCAN is typically 20 to 30% too narrow, by our tests."], "caution": "Some of these results are doubtful; see the notes after them.", "structure": {"cell": {"a": 5.447, "b": 6.425, "c": 5.188}, "sites": [["Zn", "4a", 0.0837, 0.1246, 0], ["Ge", "4a", 0.0767, 0.6254, 0.0008], ["N", "4a", 0.0661, 0.61, 0.3595], ["N", "4a", 0.0979, 0.1403, 0.3929]], "relaxed_in": "r²SCAN", "starting_structure": "a measured one from the Crystallography Open Database"}, "values": {"host_band_gap_eV": 3.25, "stable_charges": null, "transition_levels": [{"charges": "+4/+3", "above_valence_band_eV": 0.43, "below_conduction_band_eV": 2.82}, {"charges": "+3/+2", "above_valence_band_eV": 0.57, "below_conduction_band_eV": 2.68}, {"charges": "+2/+1", "above_valence_band_eV": 1.23, "below_conduction_band_eV": 2.02}, {"charges": "+1/0", "above_valence_band_eV": 1.68, "below_conduction_band_eV": 1.57}, {"charges": "0/-2", "above_valence_band_eV": null, "below_conduction_band_eV": null}, {"charges": "-2/-3", "above_valence_band_eV": null, "below_conduction_band_eV": null}], "formation_energy_with_fermi_level_at_valence_band_top_eV": {"+4": 3.08, "+3": 3.51, "+2": 4.08, "+1": 5.31, "0": 7.0, "-1": 9.56, "-2": 12.03, "-3": null, "-4": null}, "formation_energy_with_fermi_level_in_mid_gap_eV": 6.94, "growth_for_these_energies": {"chemical_potentials_from_elements_at_0_K_eV": {"Ge": 0.0}, "in_equilibrium_with": ["elemental Ge", "elemental Zn"]}, "unpaired_electrons": {"+4": 0, "+3": 1, "+2": 0, "+1": 1, "0": 0, "-2": 2, "-3": null}, "capture_of_a_carrier": {"charge_before": 0, "captures": "hole", "zero_phonon_line_eV": 1.68, "relaxation_energy_eV": 0.67, "mean_phonon_energy_meV": null, "huang_rhys_factor": null, "classical_barrier_to_nonradiative_capture_eV": null, "emission_peak_if_radiative_eV": 1.01, "emission_width_at_300_K_eV": 0.52}}, "ground_state": {"method": "r²SCAN", "program": "our DFT code", "energy_above_hull_meV_per_atom": 0, "magnetic_order": "none"}, "notes_on_the_results": {"notes": ["Aligned by the mean electrostatic potential, HSE06's valence-band top lies 0.63 eV below r²SCAN's, and its conduction-band bottom 0.28 eV above r²SCAN's, whose gap is 2.34 eV with the supercell's settings. Unless it is said below, a deep level stays put while those edges move, so its depth changes by that edge's shift.", "At a charge of −3, with one unpaired electron and 64% of the atoms' spin on two N, its 4 nearest N (at first 1.86 Å away) move about 0.15 Å outwards. At a charge of −2, with two unpaired electrons and 75% of the atoms' spin on three N, its 4 nearest N (at first 1.86 Å away) move about 0.15 Å outwards. At a charge of 0, one N atom nearby moves 2.1 Å, into the empty site, and then has 3 N at 1.46 to 1.54 Å. At a charge of +1, with one unpaired electron and 47% of the atoms' spin on one N, one N atom nearby moves 2.3 Å, into the empty site, and then has 3 N at 1.42 to 1.45 Å. At a charge of +2, one N atom nearby moves 2.5 Å, into the empty site, and then has 3 N at 1.37 Å.", "By these energies the crystal can't form from N₂ at 1000 K and 1 bar (−1.03 eV for N), so the growth that needs the least of that gas is taken, whether or not it is the best.", "At a charge of 0 the defect can capture a hole from the valence-band top, which frees 1.68 eV. The atoms then rearrange, by 11.2 amu^½ Å in mass-weighted distance, and give 0.67 eV to phonons, so the emission peaks at 1.01 eV. Of that relaxation, 0.16 eV is the correction for the cell's size, mostly for the ions' polarisation beyond it. The motion and its forces are only those within the cell. An atom moves by 1.5 Å or more, so that distance is too long if a like site lies nearer. By the forces that set off that motion, the phonons' mean energy is 58 meV, and so the Huang–Rhys factor is 12. That makes the band 0.47 eV wide at half its height in the cold, and 0.52 eV at 300 K. The two states' parabolas cross 0.38 eV up, which is the classical barrier to capture without light. Any error in HSE06's gap passes into these energies. One pair of parabolas doesn't describe so long a move, so the phonons' energy, the Huang–Rhys factor and the barrier can't be trusted. In our tests in GaN, this method's emission peaks were 0.15 to 0.9 eV too low.", "With the Fermi level at the conduction-band bottom, Zn on Ge's site and a distant vacancy of Zn together cost 3.7 eV less, so there this vacancy may turn into such a pair. The closed shell at a charge of −4 didn't come out stable, but may be, since in r²SCAN the size correction and the valence-band top's move to HSE06's come to over two thirds of its level's height.", "At a charge of −4, where it isn't stable, the last carriers may be the band's own, which only so small a cell holds near the defect. The size correction reaches 4.5 eV, so the energy at a charge of +4, −3 and −4 is less sure. The level (+4/+3) lies inside r²SCAN's own valence band, and would leave the gap if it moved with that edge to HSE06's. The level (+3/+2) lies inside r²SCAN's own valence band, and would leave the gap if it moved with that edge to HSE06's. The charge +3 is stable by only 0.07 eV, which is within this method's error, so it may not be stable at all. Its structure at a charge of +4 and +3 isn't described here, and may differ by bonds that are broken or made. Each charge's spin was chosen at a k-point that splits degenerate levels, and in PBEsol unless another came close there, so a higher one may be the true one. At a charge of 0, +1 and +2 it has in effect become N on Ge's site beside a vacancy of N. No barrier to that change was calculated, so a plain vacancy may persist, with other levels. Only the nearest neighbours are listed, so longer bonds may be left out. HSE06 often makes so wide a gap too narrow, by a few tenths of an eV or, in the widest, by over 2 eV, so levels may lie further from one edge or both than is given, and one just inside the true gap may be missed. The edges' error also passes into the formation energies of charged states, and of those with a shallow or localised carrier.", "Separate calculations, on this crystal or similar ones, suggest that, at a charge of −3 or −4, the vacancy may have a lower structure than this search found, in which an atom of another element has left its own site for the empty one. So the values that this is estimated to change most aren't given, and others may be off by some tenths of an eV. The other values and notes are for the structures that were found, which may persist behind a barrier that wasn't calculated."]}, "run_times": {"this_property": ["Our DFT code, r²SCAN single point (16 atoms, 54 k-points): 13 s on 4 vCPUs (AMD EPYC).", "Our DFT code, HSE06 single point (16 atoms, 54 k-points): 46 s on 16 vCPUs (AMD EPYC).", "Our DFT code, r²SCAN single point with band energies (16 atoms, 108 k-points, bands at 4 k-points): 19 s on 4 vCPUs (AMD EPYC).", "Our DFT code, r²SCAN DFPT Γ-point phonons, permittivity and Born charges with their ground state (16 atoms, 96 k-points, further k-points of its own for the field's response): 2.3 min on 4 vCPUs (Intel Xeon 6975P-C).", "pydefect, finite-size charge corrections, 76 runs: 2 to 5 s each on 4 vCPUs, summing to 2.7 min.", "Its runs, timed or not, include those on the perfect crystal, and any on an element, but not those behind its hull of competing phases."]}}